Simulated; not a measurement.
{"formula": "CeHf7O16", "space_group": "P-1", "property": "Seebeck coefficient against doping and temperature", "of": {"carriers": "holes"}, "method": {"name": "Boltzmann equation at a constant relaxation time, on HSE06's bands without spin–orbit coupling, as our own script fitted them to its levels and r²SCAN's", "program": "The DFT code and BoltzTraP2 26.3.1", "known_error": "In our only tests with gaps over 1 eV in r²SCAN, on three oxides and TiCoSb, whose gaps reach 2.2 eV, it fell short of all 14 measured coefficients, typically by a third. Those tests were with spin–orbit coupling."}, "notes": ["BoltzTraP2 interpolated the bands from 229 k-points that symmetry leaves distinct, and misses further points near the edges by about 1 meV.", "Each mass is that of one parabolic band with as many holes and the same conductivity or Seebeck coefficient.", "The values without an axis are for grains of all orientations side by side. In so low a symmetry the axes are the conductivity's principal ones, which are found anew at each doping and temperature.", "While one sign of carrier conducts, the coefficient depends on how the relaxation time changes with energy, and not on its length. The second set of values has scattering in proportion to the density of states, which in doped crystals missed measurements by more, nearly always falling short, and sometimes had the wrong sign.", "The highest power factor is sought among the dopings of 10¹⁷ to 10²¹ per cm³ that give the coefficient the carriers' own sign, and leave the Fermi level within 0.5 eV of the gap.", "Doping only moves the Fermi level in the static crystal's bands, which is crude at 10²¹ per cm³. Phonon drag and polarons are left out, and whether the crystal can be so doped or so heated isn't calculated.", "The remaining notes are on the crystal's structure and ground state.", "The gap in r²SCAN is typically 20 to 30% too narrow, by our tests."], "caution": "Some of these results are doubtful; see the notes after them.", "structure": {"cell": {"a": 8.584, "b": 8.612, "c": 9.554, "alpha": 110.58, "beta": 107.66, "gamma": 105.43}, "sites": [["Ce", "2i", 0.1283, 0.1184, 0.2786], ["Hf", "2i", 0.1264, 0.6138, 0.7828], ["Hf", "2i", 0.1665, 0.9082, 0.5343], ["Hf", "2i", 0.1692, 0.4147, 0.0368], ["Hf", "2i", 0.3324, 0.5979, 0.4696], ["Hf", "2i", 0.3392, 0.0962, 0.9654], ["Hf", "2i", 0.3753, 0.3843, 0.7178], ["Hf", "2i", 0.3787, 0.8784, 0.215], ["O", "2i", 0.086, 0.6326, 0.3987], ["O", "2i", 0.0994, 0.1407, 0.9066], ["O", "2i", 0.1112, 0.6467, 0.0144], ["O", "2i", 0.1116, 0.1478, 0.5237], ["O", "2i", 0.1328, 0.3654, 0.2395], ["O", "2i", 0.1457, 0.8486, 0.7405], ["O", "2i", 0.2375, 0.4476, 0.8582], ["O", "2i", 0.2383, 0.9346, 0.356], ["O", "2i", 0.2625, 0.5519, 0.6414], ["O", "2i", 0.275, 0.0464, 0.137], ["O", "2i", 0.3675, 0.1541, 0.7632], ["O", "2i", 0.3691, 0.6546, 0.2631], ["O", "2i", 0.3919, 0.8456, 0.9838], ["O", "2i", 0.3981, 0.3623, 0.4954], ["O", "2i", 0.4131, 0.8728, 0.6079], ["O", "2i", 0.4131, 0.3733, 0.1085]], "relaxed_in": "r²SCAN", "starting_structure": "an ordered model of a disordered alloy, made by putting other elements into a structure from the Materials Project or the Crystallography Open Database and relaxing it with the learned potential PET-OMat"}, "values": {"net_doping_per_cm3": [1e+18, 1e+19, 1e+20, 1e+21], "seebeck_coefficient_microvolt_per_K": {"300 K": [686, 488, 289, 81], "600 K": [721, 523, 323, 116], "900 K": [748, 550, 351, 150]}, "seebeck_coefficient_with_scattering_by_density_of_states_microvolt_per_K": {"300 K": [662, 464, 271, 80], "600 K": [713, 515, 316, 111], "900 K": [737, 538, 340, 136]}, "seebeck_coefficient_by_axis_microvolt_per_K": {"best conducting": {"300 K": [695, 497, 298, 87], "600 K": [718, 520, 320, 105], "900 K": [735, 536, 337, 129]}, "second": {"300 K": [676, 478, 279, 73], "600 K": [721, 522, 323, 123], "900 K": [753, 554, 356, 158]}, "third": {"300 K": [668, 470, 273, 85], "600 K": [767, 569, 373, 200], "900 K": [843, 645, 448, 262]}}, "conductivity_over_relaxation_time_1e18_per_ohm_m_s": {"300 K": [0.0098, 0.098, 0.98, 8.7], "600 K": [0.0078, 0.078, 0.77, 6.5], "900 K": [0.0059, 0.059, 0.58, 5.0]}, "conductivity_over_relaxation_time_by_axis_1e18_per_ohm_m_s": {"best conducting": {"300 K": [0.016, 0.16, 1.6, 15], "600 K": [0.013, 0.13, 1.3, 11], "900 K": [0.0094, 0.094, 0.92, 7.7]}, "second": {"300 K": [0.013, 0.13, 1.3, 10], "600 K": [0.0096, 0.096, 0.95, 7.9], "900 K": [0.0075, 0.075, 0.73, 6.3]}, "third": {"300 K": [0.001, 0.01, 0.1, 0.78], "600 K": [0.00087, 0.0087, 0.086, 0.81], "900 K": [0.00094, 0.0094, 0.094, 0.97]}}, "fermi_level_below_the_valence_band_top_eV": {"300 K": [-0.15, -0.09, -0.02, 0.07], "600 K": [-0.34, -0.22, -0.1, 0.05], "900 K": [-0.55, -0.37, -0.19, 0.01]}, "conductivity_mass_in_electron_masses": {"300 K": [2.9, 2.9, 2.9, 3.2], "600 K": [3.6, 3.6, 3.7, 4.3], "900 K": [4.7, 4.8, 4.8, 5.6]}, "seebeck_mass_in_electron_masses": {"300 K": [4.4, 4.4, 4.3, 2.8], "600 K": [2.9, 2.9, 2.8, 2.2], "900 K": [2.4, 2.4, 2.4, 2.0]}, "highest_power_factor_over_relaxation_time_1e10_W_per_m_K2_s": {"300 K": 11, "600 K": 12, "900 K": 12}, "doping_at_that_power_factor_per_cm3": {"300 K": 3e+20, "600 K": 4e+20, "900 K": 6e+20}, "seebeck_coefficient_at_that_power_factor_microvolt_per_K": {"300 K": 185, "600 K": 194, "900 K": 197}, "gap_of_these_bands_eV": 3.83}, "ground_state": {"method": "r²SCAN", "program": "dft", "energy_above_hull_meV_per_atom": 33, "magnetic_order": "none"}, "notes_on_the_results": {"notes": ["The bands are r²SCAN's, corrected by a fit to HSE06's own levels at 36 k-points. Near the edges the fit misses a point that is left out of it by about 3 meV, on average.", "The bands have a gap of 3.83 eV, against a gap of 2.30 eV in r²SCAN. HSE06 places f bands only roughly, so these results would be unreliable if the narrow f bands of Ce lay near a band edge, which this calculation doesn't tell.", "Within 0.3 eV of their top, the valence bands have maxima at Γ (one valley), at the zone-boundary point k = (0.5, −0.5, 0) (one valley, 0.14 eV lower), at Γ (one valley, 0.22 eV lower) and at a point near k = (0.12, −0.06, 0.23) (2 valleys, 0.28 eV lower). Here k is in the reciprocal axes of the conventional cell. Valleys with a barrier of under 15 meV between them count as one.", "These bands leave out spin–orbit coupling, which in so large a cell could need more than the 108 GiB of memory that we gave a run. It would change the coefficient wherever it splits or moves a band's edge. In the DFT code's r²SCAN, the bands have a gap of 2.22 eV with it, and a gap of 2.30 eV without."]}, "run_times": {"this_property": ["r²SCAN single point with band energies, 8 runs (48 atoms, 3×3×3 k-mesh): from 36 s (bands at 6 k-points) to 74 s (bands at 26 k-points) on 16 vCPUs, summing to 8.4 min.", "Gaussian-process model of a hybrid's correction to the bands, 3 runs: 1 to 2 s each on 4 vCPUs (AMD EPYC), summing to 5 s.", "HSE06 single point with band energies, 5 runs (48 atoms, 8 k-points, bands at 6 k-points, light settings): 4.1 to 8.0 min each on 32 vCPUs, summing to 27 min.", "BoltzTraP2, band interpolation and Boltzmann transport (48 atoms, 37 bands, 229 irreducible k-points): 7 s on 4 vCPUs (AMD EPYC).", "BoltzTraP2, band interpolation and search for valleys (48 atoms, 37 bands, 229 irreducible k-points): 4 s on 4 vCPUs (AMD EPYC).", "Together these used 16 vCPU-hours."]}}